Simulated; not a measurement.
{"formula": "YMg9Pd2", "space_group": "I4_1/amd", "property": "relaxed structure and formation energy", "method": {"name": "r²SCAN", "program": "dft", "known_error": "On alloys and other crystals with few anions or none in our tests, it missed measured formation enthalpies by 0.05 eV per atom and volumes by 1.5% on average. Its competing phases and elements may have used any of our builds. Put on one zero, their energies agreed within 0.13 meV per atom in nine of ten, but about one magnetic run in fifty ended in another state."}, "notes": ["A learned potential took the relaxation's first steps, and DFT finished it. No distortion of lower symmetry was looked for, except any that an order of spins or orbitals brings, so the crystal may be unstable against one.", "The hull is built from a list of measured and predicted phases of these elements, in the same method. Most of those were relaxed by a learned potential and then loosely by DFT, which in a few left the potential's cell as it was.", "In our tests the cohesive energies of 22 transition metals missed by 0.4 eV per atom on average, and a compound carries its elements' errors in proportion.", "The states at the Fermi level are averaged over about 0.1 eV.", "A label such as Mg1 counts that element's sites, in the structure's order.", "The formation energy is relative to hcp Y (ferromagnetic in r²SCAN, unlike the real metal; the moments lower that metal by about 40 meV per Y atom), hcp Mg and fcc Pd (ferromagnetic in r²SCAN, unlike the real metal; the moments lower that metal by about 10 meV per Pd atom).", "Our list of phases has no other structure of this formula, so none was compared."], "structure": {"origin_choice": 2, "cell": {"a": 11.642, "c": 7.468}, "sites": [["Y", "4a", 0, 0.75, 0.125], ["Mg", "4b", 0, 0.25, 0.375], ["Mg", "32i", 0.1219, 0.0534, 0.1865], ["Pd", "8d", 0, 0, 0.5]], "relaxed_in": "r²SCAN", "before_relaxation": {"source": "a calculated one from the Alexandria database", "space_group": "I4_1/amd", "origin_choice": 2, "cell": {"a": 11.682, "c": 7.522}, "sites": [["Y", "4a", 0, 0.75, 0.125], ["Mg", "4b", 0, 0.25, 0.375], ["Mg", "32i", 0.1218, 0.0536, 0.1854], ["Pd", "8d", 0, 0, 0.5]]}}, "values": {"formation_energy_eV_per_atom": -0.261, "energy_above_hull_meV_per_atom": 67, "cohesive_energy_eV_per_atom": 2.57, "band_gap_eV": 0.0, "states_at_fermi_level_per_eV_per_atom": 0.65, "unenhanced_sommerfeld_coefficient_mJ_per_K2_per_mol_of_atoms": 1.53, "density_g_per_cm3": 3.42, "volume_Å3_per_atom": 21.09, "magnetic_order": "none", "dimensions_of_bonding": 3, "is_polar": false, "nearest_neighbours_Å": {"Mg–Pd": 2.77, "Mg–Mg": 2.84, "Y–Mg": 3.56}, "neighbours": {"Y": "18 Mg (8 at 3.56, 2 at 3.73 and 8 at 3.83 Å)", "Mg1": "8 Mg at 3.04 Å, 4 Pd at 3.06 Å and 2 Y at 3.73 Å", "Mg2": "2 Pd at 2.77 and 2.81 Å, 8 Mg at 2.84 to 3.13 Å and 2 Y at 3.56 and 3.83 Å", "Pd": "10 Mg (4 at 2.77, 4 at 2.81 and 2 at 3.06 Å)"}, "lowest_mixture_of_other_formulas": [{"formula": "YMg5Pd", "space_group": "Cmcm", "share_of_atoms": 0.583, "formation_energy_eV_per_atom": -0.316, "structure_is_by_analogy": true}, {"formula": "Mg26Pd7", "space_group": "Fm-3", "share_of_atoms": 0.393, "formation_energy_eV_per_atom": -0.366, "structure_is_by_analogy": true}, {"formula": "Mg", "share_of_atoms": 0.024}], "energy_above_that_mixture_meV_per_atom": 67}, "notes_on_the_results": {"notes": ["No lower state came from starting with parallel or opposed spins. The first, coarse run had moments, which died in the relaxation."]}, "run_times": {"relaxation_and_ground_state": ["The learned potential PET-MAD, first guess at the structure, which DFT may not use (24 atoms): 10 s on 4 vCPUs (AMD EPYC).", "r²SCAN single point, 3 runs (24 atoms): from 36 s (81 k-points, light settings) to 73 s (3×3×3 k-mesh, spin-polarised) on 4 vCPUs (Intel Xeon), summing to 2.5 min.", "r²SCAN single point, 8 runs: from 14 s (24 atoms, 180 k-points) to 3.3 min (48 atoms, 108 k-points, spin-polarised, light settings) on 16 vCPUs (Intel Xeon), summing to 8.9 min.", "r²SCAN relaxation, 2 runs (24 atoms, 96 k-points, spin-polarised, 4 steps): 16 to 52 s each on 16 vCPUs.", "r²SCAN single point with band energies (24 atoms, 96 k-points, bands at 51 k-points): 24 s on 16 vCPUs (Intel Xeon).", "Together these used 3.0 vCPU-hours."]}}